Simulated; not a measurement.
{"formula": "Ni3Al", "space_group": "Pm-3m", "property": "sound speeds, the Debye temperature, and rough estimates of the thermal conductivity", "method": {"name": "Christoffel's equation for sound, starting from the crystal as relaxed in r²SCAN", "program": "dft", "run_in": "r²SCAN", "by_quantity": ["Debye temperature, longitudinal speed of sound, transverse speed of sound: r²SCAN, from the elastic constants"], "in_general": "The elastic constants, from strained cells in the ground state's own method, give the speeds and the Debye temperature. Cahill's model gives the conductivity of a glass, and Slack's formula a rough one for the crystal, with no scattering calculated and the anharmonicity guessed from Poisson's ratio. In our test on 51 measured crystals, with r²SCAN's elastic constants, Slack's was typically off by a factor of 2.6, either way. The ground state's own program gives the stresses. Our own scripts fit the elastic constants to them, and apply the published formulas."}, "values": {"longitudinal_sound_speed_of_a_polycrystal_in_km/s": 6.63, "shear_sound_speed_of_a_polycrystal_in_km/s": 3.64, "Debye_mean_of_the_sound_speeds_in_km/s": 3.98, "highest_sound_speed_in_any_direction_in_km/s": 7.28, "lowest_sound_speed_in_any_direction_in_km/s": 2.67, "acoustic_impedance_of_a_polycrystal_in_MRayl": 51.0, "Debye_temperature_from_the_elastic_constants_in_K": 533, "least_lattice_thermal_conductivity_at_300_K_by_Cahill's_model_in_W/(m_K)": 1.27, "lattice_thermal_conductivity_at_300_K_by_Slack's_formula_in_W/(m_K)": null}, "structure": {"cell": {"a": 3.526}, "sites": [["Ni", "3c", 0, 0.5, 0.5], ["Al", "1a", 0, 0, 0]], "relaxed_in": "r²SCAN", "starting_structure": "a calculated one from the Materials Project"}, "notes_on_the_results": {"notes": ["Sound, from the elastic constants by the DFT code's r²SCAN: in a polycrystal 6.63 km/s lengthwise and 3.64 in shear, from a bulk modulus of 203 GPa, a shear modulus of 102 GPa and a density of 7.69 g/cm³. Its acoustic impedance is 51.0 MRayl.", "The three waves' speeds in km/s are 5.99, 4.47 and 4.47 along a. Over all directions they range from 2.67 to 7.28.", "Debye temperature: 533 K, from a mean speed of 3.98 km/s, which is over the single crystal's directions and weights the slowest waves most.", "Cahill's model gives 1.27 W/(m K) at 300 K for the conductivity that its lattice would have as a glass, which is roughly the least that it could have.", "In r²SCAN it is a metal, whose electrons carry and scatter heat, so Slack's estimate is left out."]}, "run_times": {"this_calculation": ["r²SCAN relaxation in a fixed cell for the elastic constants, 3 runs (4 atoms, 21×21×21 k-mesh, spin-polarised, 1 step): 17 to 77 s each on 16 vCPUs (Intel Xeon), summing to 2.5 min."]}}